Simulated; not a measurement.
{"formula": "Ag2In2SiS6", "space_group": "Cc", "property": "Seebeck coefficient against doping and temperature", "of": {"carriers": "electrons"}, "method": {"name": "Boltzmann equation at a constant relaxation time, on r²SCAN's bands with spin–orbit coupling", "program": "The DFT code and BoltzTraP2 26.3.1", "known_error": "In our only tests with gaps over 1 eV in r²SCAN, on three oxides and TiCoSb, whose gaps reach 2.2 eV, it fell short of all 14 measured coefficients, typically by a third."}, "notes": ["BoltzTraP2 interpolated the bands from 123 k-points that symmetry leaves distinct, and misses further points near the edges by about 3 meV.", "Each mass is that of one parabolic band with as many electrons and the same conductivity or Seebeck coefficient.", "The values without an axis are for grains of all orientations side by side. In so low a symmetry the axes are the conductivity's principal ones, which are found anew at each doping and temperature.", "While one sign of carrier conducts, the coefficient depends on how the relaxation time changes with energy, and not on its length. The second set of values has scattering in proportion to the density of states, which in doped crystals missed measurements by more, nearly always falling short, and sometimes had the wrong sign.", "The highest power factor is sought among the dopings of 10¹⁷ to 10²¹ per cm³ that give the coefficient the carriers' own sign, and leave the Fermi level within 0.5 eV of the gap.", "Doping only moves the Fermi level in the static crystal's bands, which is crude at 10²¹ per cm³. Phonon drag and polarons are left out, and whether the crystal can be so doped or so heated isn't calculated.", "The remaining notes are on the crystal's structure and ground state.", "r²SCAN puts Cu's and Ag's filled d levels too high, so such a compound's gap is typically 0.6 to 1.1 eV too narrow, and can close."], "caution": "Some of these results are doubtful; see the notes after them.", "structure": {"cell": {"a": 12.247, "b": 7.209, "c": 12.225, "beta": 109.39}, "sites": [["Ag", "4a", 0, 0.0871, 0], ["Ag", "4a", 0.1998, 0.2908, 0.6515], ["In", "4a", 0.019, 0.4055, 0.3023], ["In", "4a", 0.3388, 0.0616, 0.0001], ["Si", "4a", 0.2722, 0.2327, 0.2445], ["S", "4a", 0.0087, 0.2633, 0.4838], ["S", "4a", 0.2021, 0.2564, 0.0613], ["S", "4a", 0.2011, 0.003, 0.7994], ["S", "4a", 0.2231, 0.474, 0.3183], ["S", "4a", 0.393, 0.2293, 0.6156], ["S", "4a", 0.4551, 0.2401, 0.2957]], "relaxed_in": "r²SCAN", "starting_structure": "a calculated one from the Materials Project"}, "values": {"net_doping_per_cm3": [1e+18, 1e+19, 1e+20, 1e+21], "seebeck_coefficient_microvolt_per_K": {"300 K": [-315, -137, -39, null], "600 K": [-407, -217, -76, null], "900 K": [-463, -270, -109, null]}, "seebeck_coefficient_with_scattering_by_density_of_states_microvolt_per_K": {"300 K": [-263, -96, -16, null], "600 K": [-351, -164, -36, null], "900 K": [-403, -211, -57, null]}, "seebeck_coefficient_by_axis_microvolt_per_K": {"best conducting": {"300 K": [-314, -137, -39, null], "600 K": [-407, -217, -77, null], "900 K": [-464, -271, -110, null]}, "second": {"300 K": [-315, -138, -39, null], "600 K": [-408, -218, -76, null], "900 K": [-464, -271, -109, null]}, "third": {"300 K": [-314, -137, -38, null], "600 K": [-406, -216, -74, null], "900 K": [-462, -268, -106, null]}}, "conductivity_over_relaxation_time_1e18_per_ohm_m_s": {"300 K": [0.11, 1.0, 8.4, null], "600 K": [0.1, 0.98, 8.2, null], "900 K": [0.093, 0.91, 7.9, null]}, "conductivity_over_relaxation_time_by_axis_1e18_per_ohm_m_s": {"best conducting": {"300 K": [0.12, 1.1, 9.2, null], "600 K": [0.11, 1.1, 9.1, null], "900 K": [0.1, 1.0, 8.7, null]}, "second": {"300 K": [0.11, 1.0, 8.4, null], "600 K": [0.099, 0.97, 8.2, null], "900 K": [0.092, 0.9, 7.9, null]}, "third": {"300 K": [0.1, 0.97, 7.7, null], "600 K": [0.092, 0.9, 7.4, null], "900 K": [0.085, 0.83, 7.1, null]}}, "undoped_seebeck_coefficient_microvolt_per_K": {"900 K": -704}, "undoped_seebeck_coefficient_with_scattering_by_density_of_states_microvolt_per_K": {"900 K": -802}, "undoped_seebeck_coefficient_by_axis_microvolt_per_K": {"best conducting": {"900 K": -750}, "second": {"900 K": -728}, "third": {"900 K": -629}}, "undoped_conductivity_over_relaxation_time_1e18_per_ohm_m_s": {"900 K": 0.0009}, "undoped_conductivity_over_relaxation_time_by_axis_1e18_per_ohm_m_s": {"best conducting": {"900 K": 0.00096}, "second": {"900 K": 0.00088}, "third": {"900 K": 0.00086}}, "undoped_carriers_of_each_sign_per_cm3": {"900 K": 8800000000000000.0}, "fermi_level_above_the_conduction_band_bottom_eV": {"300 K": [-0.03, 0.06, 0.27, null], "600 K": [-0.11, 0.02, 0.26, null], "900 K": [-0.23, -0.03, 0.24, null]}, "conductivity_mass_in_electron_masses": {"300 K": [0.26, 0.27, 0.33, null], "600 K": [0.28, 0.29, 0.34, null], "900 K": [0.3, 0.31, 0.36, null]}, "seebeck_mass_in_electron_masses": {"300 K": [0.25, 0.25, 0.28, null], "600 K": [0.25, 0.26, 0.28, null], "900 K": [0.26, 0.27, 0.29, null]}, "highest_power_factor_over_relaxation_time_1e10_W_per_m_K2_s": {"300 K": 2.0, "600 K": 5.4, "900 K": 9.6}, "doping_at_that_power_factor_per_cm3": {"300 K": 1e+19, "600 K": 3e+19, "900 K": 6e+19}, "seebeck_coefficient_at_that_power_factor_microvolt_per_K": {"300 K": -137, "600 K": -135, "900 K": -138}, "gap_of_these_bands_eV": 1.44}, "ground_state": {"method": "r²SCAN", "program": "dft", "energy_above_hull_meV_per_atom": 0, "magnetic_order": "none"}, "notes_on_the_results": {"notes": ["The bands have a gap of 1.44 eV, against a gap of 1.45 eV without spin–orbit coupling.", "Within 0.3 eV of their bottom, the conduction bands have minima at Γ (one valley).", "The undoped values hang on the gap, and the coefficient above all on the assumption that electrons and holes have the same relaxation time. At 900 K they hold only for a perfect crystal, since a real one's defects can outnumber so few carriers. At 900 K the coefficient can be tens of μV/K off, since the sums count no state over 18 kT from the Fermi level. At 300 and 600 K the gap is too wide for the sums to give them.", "A null Seebeck coefficient at one doping is where the Fermi level would lie over 0.5 eV beyond the gap, which wasn't calculated."]}, "run_times": {"this_property": ["r²SCAN+SOC single point with band energies, 3 runs (22 atoms, 24 k-points): from 53 s (bands at 24 k-points) to 1.7 min (bands at 80 k-points) on 16 vCPUs (AMD EPYC), summing to 3.9 min.", "BoltzTraP2, band interpolation and Boltzmann transport (22 atoms, 28 bands, 123 irreducible k-points): 5 s on 4 vCPUs (AMD EPYC).", "BoltzTraP2, band interpolation and search for valleys (22 atoms, 28 bands, 123 irreducible k-points): 3 s on 4 vCPUs (AMD EPYC).", "Together these used 62 vCPU-minutes."]}}